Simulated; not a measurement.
{"series": "Knocking Zn, kicked with one shared ligand, off a rearranged form of amorphous InGaZnO₄ with OH, along the normal, after a modification (4 in the cell, or 3.4 per nm²)", "what_changes": "the modifier, and with it the site", "about": "These values are gathered from the members' own records, and the series may have further members that aren't given here. A pair of members is compared in the methods that have both. The methods disagree on it if two put it in opposite orders, each by more than any stated margin, and it's otherwise too close to tell if one is within that margin. Signs are counted likewise. A percentage is null where the mean size is within the margin. Agreement between methods doesn't show that they're right.", "quantities": [{"quantity": "the least kick that takes it off, in eV", "methods_and_checks": ["Molecular dynamics in r²SCAN in VASP, on few k-points, with each threshold found to within 3%. Where surfaces are compared, each has one site, chosen for its few bonds to the host, and beside a foreign atom if any is. It needn't be the easiest site. A group's atoms all get the same velocity, and the threshold for a recoil of just one of them could be quite different. A sample was searched again in other functionals. Three thresholds in r²SCAN were checked against electron-beam damage. A threshold's largest part is the energy to free an atom, which was checked by 24 elements' cohesive energies, without zero-point or spin–orbit terms. In r²SCAN those are a mean of 0.36 eV (6%) off, and the differences between elements 0.51 eV (25%), of which 94% have the right sign. The three thresholds meet the marks that were set beforehand, and those differences miss theirs, of 20%. Neither check has a surface of this sort, so it's unchecked."], "members": [{"member": "OH replaced by Br: ZnBr from atom 79, with 4 bonds to O and Zn", "note": "ZnBr₂GaO₂ leaves. Its own record lists doubts.", "r²SCAN": 19.2}, {"member": "OH replaced by Cl: ZnCl from atom 80, with 4 bonds to O and Zn", "note": "ZnClO leaves. Its own record lists doubts.", "r²SCAN": 17.4}, {"member": "added HF: ZnF from atom 78, with 4 bonds to O and Zn", "note": "ZnF(OH) leaves. Its own record lists doubts.", "r²SCAN": 8.47}]}, {"quantity": "the frozen removal energy, in eV", "methods_and_checks": ["In VASP, on few k-points. The energy to take the kicked atoms far away with every atom frozen, theirs and the slab's, as single points on the r²SCAN structure. The slab and the free atoms are each neutral, and each the lowest that a few starting spins led to. The other methods start from r²SCAN's electronic states, and only rVV10 has long-range dispersion. Nothing relaxes, so it's more than a desorption energy. It can't be measured."], "members": [{"member": "OH replaced by Br: ZnBr from atom 79, with 4 bonds to O and Zn", "note": "Its own record lists doubts.", "r²SCAN": 6.86, "r²SCAN+rVV10": 7.21, "PBEsol": 6.76, "RPBE": 5.04, "HSE06": 6.53}, {"member": "OH replaced by Cl: ZnCl from atom 80, with 4 bonds to O and Zn", "note": "Its own record lists doubts.", "r²SCAN": 7.0, "r²SCAN+rVV10": 7.33, "PBEsol": 6.88, "RPBE": 5.24, "HSE06": 6.68}, {"member": "added HF: ZnF from atom 78, with 4 bonds to O and Zn", "note": "Its own record lists doubts.", "r²SCAN": 7.8, "r²SCAN+rVV10": 8.08, "PBEsol": 7.52, "RPBE": 5.82, "HSE06": 7.8}], "agreement": {"margin": 0.1, "all methods": {"on_each_member's_sign": {"agree": 3, "disagree": 0}, "on_each_pair's_order": {"agree": 3, "disagree": 0}}, "r²SCAN+rVV10 against r²SCAN": {"on_each_member's_sign": {"agree": 3, "disagree": 0}, "on_each_pair's_order": {"agree": 3, "disagree": 0}, "mean_difference": 0.32, "mean_absolute_difference_as_percent_of_the_mean_size": 4.4, "mean_absolute_difference_in_changes_between_members_as_percent_of_their_mean_size": 7.4}, "PBEsol against r²SCAN": {"on_each_member's_sign": {"agree": 3, "disagree": 0}, "on_each_pair's_order": {"agree": 3, "disagree": 0}, "mean_difference": -0.167, "mean_absolute_difference_as_percent_of_the_mean_size": 2.3, "mean_absolute_difference_in_changes_between_members_as_percent_of_their_mean_size": 19.1}, "RPBE against r²SCAN": {"on_each_member's_sign": {"agree": 3, "disagree": 0}, "on_each_pair's_order": {"agree": 3, "disagree": 0}, "mean_difference": -1.85, "mean_absolute_difference_as_percent_of_the_mean_size": 25.7, "mean_absolute_difference_in_changes_between_members_as_percent_of_their_mean_size": 23.4}, "HSE06 against r²SCAN": {"on_each_member's_sign": {"agree": 3, "disagree": 0}, "on_each_pair's_order": {"agree": 3, "disagree": 0}, "mean_difference": -0.217, "mean_absolute_difference_as_percent_of_the_mean_size": 3.0, "mean_absolute_difference_in_changes_between_members_as_percent_of_their_mean_size": 35.1}}}]}